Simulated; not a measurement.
{"formula": "Cu2HgIn2S5", "space_group": "Cm", "property": "dielectric response", "method": {"name": "r²SCAN perturbation theory, at 0 K", "program": "dft", "known_error": "In our tests against measurements, in r²SCAN, electronic permittivities were typically 5% off (81 crystals)."}, "notes": ["HSE06, or a U, can also open a gap in a crystal that is really a metal, and an insulator's response then doesn't apply to it.", "The remaining notes are on the crystal's structure and ground state.", "The ground state's two gaps alone don't show whether spin–orbit coupling has inverted the bands.", "r²SCAN puts Cu's and Ag's filled d levels too high, so such a compound's gap is typically 0.6 to 1.1 eV too narrow, and can close."], "structure": {"cell": {"a": 20.693, "b": 3.966, "c": 5.594, "beta": 105.4}, "sites": [["Cu", "2a", 0, 0, 0], ["Cu", "2a", 0.1904, 0, 0.1943], ["Hg", "2a", 0.4031, 0, 0.4162], ["In", "2a", 0.5949, 0, 0.6054], ["In", "2a", 0.7924, 0, 0.8068], ["S", "2a", 0.0946, 0, 0.3321], ["S", "2a", 0.2857, 0, 0.526], ["S", "2a", 0.4997, 0, 0.7936], ["S", "2a", 0.6939, 0, 0.9818], ["S", "2a", 0.9012, 0, 0.1216]], "relaxed_in": "r²SCAN", "starting_structure": "a calculated one, made by putting other elements into a structure from the Materials Project or the Crystallography Open Database and relaxing it with the learned potential PET-OMat"}, "values": {"static_permittivity": null, "electronic_permittivity": null, "ionic_permittivity": null, "refractive_index": null, "principal_refractive_indices": null, "birefringence": null, "reflectance_below_the_gap": null, "electronic_polarisability_Å3_per_formula_unit": null, "static_permittivity_tensor": null, "electronic_permittivity_tensor": null, "born_charges_e": null, "infrared_active_frequencies_cm-1": null, "permittivity_that_each_adds": null, "other_optical_frequencies_cm-1": null, "highest_polar_longitudinal_frequency_cm-1": null}, "ground_state": {"method": "r²SCAN", "program": "dft", "energy_above_hull_meV_per_atom": 13, "magnetic_order": "none"}, "notes_on_the_results": {"notes": ["No permittivity is given. In r²SCAN the crystal has no gap, so it screens a steady field completely.", "The crystal has no gap in r²SCAN, and a separate run found one of 0.75 eV in HSE06. Band gap in HSE06, with spin–orbit coupling: 0.74 eV, against 0.75 eV without it."]}}